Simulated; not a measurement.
{"formula": "Zr6O11", "space_group": "Pmm2", "property": "phonon spectrum", "method": {"name": "harmonic phonons by finite displacements in r²SCAN", "program": "The DFT code for the forces and phonopy 4.13 for the interpolation, with our own scripts for the force constants and sums", "known_error": "In our tests of r²SCAN on insulators without moments, the highest optical frequency at Γ, without any longitudinal shift, was typically 1.3% from the measured one (91 crystals) and the entropy at 298 K 1.2% (62), with nine in ten within about 6 and 4%, but one soft polar mode was 30% too low."}, "notes": ["The force constants are from frozen waves at 8 distinct wavevectors, on a superlattice that is at least 7 Å across.", "The LO–TO splitting is from Born charges and ε∞ found by perturbation theory with r²SCAN.", "The optical frequencies at Γ are without the shift of the longitudinal modes.", "The sums over the modes are given whether or not the crystal survives to each temperature, and leave out anharmonicity and thermal expansion.", "An instability between the calculated wavevectors could be missed, as could a weak one to a uniform strain.", "The Debye temperature is that of a Debye spectrum with the same mean frequency, and can lie far from the usual one, which rests on the sound waves.", "The dispersion's lines are in the reciprocal axes of the conventional cell, and run from Γ up to the wave that doubles the primitive cell. A point with * is interpolated, which is least sure for the lowest branches, and can make a real mode imaginary. At ζ = 0 the longitudinal modes have their shift for that direction. On a superlattice under 10 Å across, a low mode with * can be off by half or more, as one was in our test of HfVGe. Here the interpolation may well make the lowest modes too soft.", "Wavevectors q are in the reciprocal axes of the conventional cell."], "caution": "Some of these results are doubtful; see the notes after them.", "structure": {"cell": {"a": 3.587, "b": 3.604, "c": 15.612}, "sites": [["Zr", "1a", 0, 0, 0], ["Zr", "1a", 0, 0, 0.3313], ["Zr", "1a", 0, 0, 0.6645], ["Zr", "1d", 0.5, 0.5, 0.1665], ["Zr", "1d", 0.5, 0.5, 0.4969], ["Zr", "1d", 0.5, 0.5, 0.8319], ["O", "1b", 0, 0.5, 0.0655], ["O", "1b", 0, 0.5, 0.2337], ["O", "1b", 0, 0.5, 0.3972], ["O", "1b", 0, 0.5, 0.5641], ["O", "1b", 0, 0.5, 0.7311], ["O", "1b", 0, 0.5, 0.8984], ["O", "1c", 0.5, 0, 0.1046], ["O", "1c", 0.5, 0, 0.4311], ["O", "1c", 0.5, 0, 0.5989], ["O", "1c", 0.5, 0, 0.7669], ["O", "1c", 0.5, 0, 0.9351]], "relaxed_in": "r²SCAN", "starting_structure": "a calculated one from the Alexandria database"}, "values": {"has_imaginary_modes": null, "highest_frequency_cm-1": 719, "optical_frequencies_at_gamma_cm-1": [21, 33, 38, 41, 80, 85, 92, 96, 105, 105, 122, 134, 140, 140, 142, 144, 152, 156, 246, 261, 294, 310, 350, 404, 405, 407, 414, 417, 436, 437, 443, 454, 463, 470, 475, 510, 538, 564, 602, 629, 638, 646, 646, 646, 649, 650, 652, 660], "highest_longitudinal_frequency_at_gamma_cm-1": 709, "frequencies_at_zone_boundary_cm-1": {"q = (0, 0, 1/2)": [8, 20, 22, 23, 37, 43, 71, 77, 80, 86, 92, 95, 104, 106, 122, 133, 140, 141, 144, 155, 202, 215, 276, 291, 333, 361, 404, 404, 420, 420, 431, 441, 457, 464, 469, 475, 476, 508, 510, 579, 586, 629, 633, 646, 646, 646, 649, 649, 651, 651, 660], "q = (0, 1/2, 0)": [58, 104, 112, 113, 116, 116, 134, 148, 149, 156, 158, 159, 197, 243, 246, 253, 254, 258, 274, 289, 301, 312, 316, 323, 325, 327, 327, 329, 334, 370, 386, 398, 418, 426, 436, 509, 510, 533, 540, 551, 557, 560, 561, 567, 572, 644, 676, 679, 681, 688, 696], "q = (0, 1/2, 1/2)": [58, 104, 112, 113, 116, 116, 140, 145, 150, 156, 156, 160, 199, 244, 245, 253, 253, 258, 275, 293, 300, 301, 313, 316, 324, 329, 331, 333, 337, 376, 385, 399, 409, 425, 449, 501, 509, 533, 546, 551, 557, 559, 560, 567, 572, 644, 675, 679, 682, 688, 696], "q = (1/2, 1/2, 0)": [60, 88, 102, 108, 108, 115, 139, 144, 158, 160, 170, 175, 183, 186, 207, 209, 216, 220, 222, 232, 241, 248, 251, 259, 267, 282, 283, 291, 293, 400, 427, 443, 444, 448, 458, 460, 494, 512, 515, 527, 548, 584, 587, 595, 596, 636, 666, 704, 709, 713, 716], "q = (1/2, 1/2, 1/2)": [60, 88, 101, 108, 109, 115, 139, 143, 158, 164, 170, 172, 186, 192, 198, 205, 218, 225, 228, 234, 237, 244, 248, 258, 269, 279, 284, 292, 292, 400, 426, 436, 443, 458, 460, 474, 480, 494, 528, 538, 540, 584, 587, 595, 596, 636, 667, 704, 709, 714, 716], "q = (1/2, 0, 0)": [79, 109, 111, 113, 114, 125, 131, 146, 148, 158, 159, 159, 184, 190, 250, 251, 251, 254, 255, 284, 293, 303, 319, 322, 324, 329, 330, 330, 337, 389, 401, 419, 431, 457, 491, 507, 539, 548, 549, 551, 556, 556, 557, 567, 569, 582, 598, 675, 688, 692, 701], "q = (1/2, 0, 1/2)": [79, 110, 110, 113, 114, 125, 130, 150, 152, 156, 157, 161, 183, 190, 250, 250, 251, 254, 256, 291, 293, 296, 307, 322, 324, 330, 330, 335, 340, 391, 407, 416, 419, 467, 494, 504, 528, 548, 551, 556, 556, 557, 558, 567, 569, 581, 598, 675, 688, 692, 701]}, "dispersion_cm-1": {"(ζ, 0, 0)": {"ζ = 0": [0, 0, 0, 21, 35, 38, 42, 84, 85, 95, 96, 105, 118, 134, 140, 140, 142, 144, 152, 156, 237, 246, 261, 294, 310, 350, 404, 405, 408, 417, 417, 436, 437, 443, 463, 470, 475, 500, 538, 564, 602, 629, 638, 646, 646, 646, 648, 650, 652, 660, 674], "ζ = 1/4*": [46, 66, 80, 82, 109, 110, 129, 132, 134, 139, 157, 162, 165, 182, 193, 196, 198, 198, 212, 231, 240, 264, 274, 283, 324, 344, 384, 393, 399, 404, 409, 433, 446, 459, 468, 472, 486, 503, 524, 546, 557, 569, 599, 616, 622, 624, 640, 668, 675, 681, 693], "ζ = 1/2": [79, 109, 111, 113, 114, 125, 131, 146, 148, 158, 159, 159, 184, 190, 250, 251, 251, 254, 255, 284, 293, 303, 319, 322, 324, 329, 330, 330, 337, 389, 401, 419, 431, 457, 491, 507, 539, 548, 549, 551, 556, 556, 557, 567, 569, 582, 598, 675, 688, 692, 701]}, "(0, ζ, 0)": {"ζ = 0": [0, 0, 0, 23, 33, 38, 41, 80, 86, 92, 102, 105, 122, 125, 140, 140, 142, 144, 150, 152, 235, 246, 261, 294, 310, 350, 404, 405, 407, 414, 422, 436, 437, 454, 456, 470, 471, 510, 538, 564, 602, 629, 638, 642, 646, 646, 648, 649, 650, 652, 709], "ζ = 1/4*": [15, 53, 81, 84, 105, 125, 129, 132, 136, 136, 152, 160, 183, 188, 195, 196, 201, 209, 223, 232, 235, 268, 278, 284, 318, 330, 383, 394, 396, 398, 407, 410, 435, 455, 464, 485, 493, 509, 534, 546, 550, 564, 582, 625, 626, 628, 666, 671, 672, 682, 715], "ζ = 1/2": [58, 104, 112, 113, 116, 116, 134, 148, 149, 156, 158, 159, 197, 243, 246, 253, 254, 258, 274, 289, 301, 312, 316, 323, 325, 327, 327, 329, 334, 370, 386, 398, 418, 426, 436, 509, 510, 533, 540, 551, 557, 560, 561, 567, 572, 644, 676, 679, 681, 688, 696]}, "(0, 0, ζ)": {"ζ = 0": [0, 0, 0, 21, 33, 38, 41, 80, 85, 92, 96, 105, 105, 122, 134, 140, 140, 142, 144, 152, 156, 246, 261, 294, 314, 404, 405, 407, 414, 417, 435, 436, 443, 454, 463, 470, 475, 510, 538, 560, 593, 629, 634, 646, 646, 646, 649, 649, 651, 652, 660], "ζ = 1/4*": [6, 11, 21, 30, 37, 37, 42, 80, 86, 92, 95, 105, 106, 111, 122, 134, 140, 141, 144, 156, 179, 233, 270, 293, 321, 382, 404, 405, 417, 418, 434, 442, 455, 457, 464, 470, 475, 510, 524, 570, 591, 629, 633, 646, 646, 646, 649, 649, 651, 652, 660], "ζ = 1/2": [8, 20, 22, 23, 37, 43, 71, 77, 80, 86, 92, 95, 104, 106, 122, 133, 140, 141, 144, 155, 202, 215, 276, 291, 333, 361, 404, 404, 420, 420, 431, 441, 457, 464, 469, 475, 476, 508, 510, 579, 586, 629, 633, 646, 646, 646, 649, 649, 651, 651, 660]}}, "density_of_states": {"bin_width_cm-1": 40, "percent_of_modes": [0, 2, 8, 10, 8, 8, 7, 6, 5, 4, 6, 5, 5, 5, 6, 5, 5, 5]}, "mean_frequency_cm-1": 354, "mean_frequency_by_element_cm-1": {"Zr": 202, "O": 436}, "debye_temperature_of_the_mean_frequency_K": 678, "widest_gap_cm-1": 0, "zero_point_energy_meV_per_atom": 65.8, "vibrational_free_energy_meV_per_atom": {"50 K": 66, "100 K": 64, "200 K": 55, "298 K": 38, "600 K": -49, "1000 K": -220}, "vibrational_entropy_J_per_K_mol_atoms": {"50 K": 1.3, "100 K": 4.9, "200 K": 12.8, "298 K": 19.7, "600 K": 34.7, "1000 K": 46.8}, "isochoric_heat_capacity_J_per_K_mol_atoms": {"50 K": 2.9, "100 K": 7.9, "200 K": 15.2, "298 K": 19.1, "600 K": 23.2, "1000 K": 24.3}, "isochoric_specific_heat_at_298_K_J_per_g_K": 0.45, "mean_on_site_force_constant_N_per_m": {"Zr": 294, "O": 209}, "rms_displacement_along_one_axis_at_298_K_Å": null, "rms_displacement_along_one_axis_at_0_K_Å": null, "rms_displacement_by_axis_at_298_K_Å": null}, "ground_state": {"method": "r²SCAN", "program": "dft", "energy_above_hull_meV_per_atom": 82, "magnetic_order": "none"}, "notes_on_the_results": {"notes": ["No mode is imaginary at the wavevectors that were calculated. Between them the interpolation dips to 39i cm⁻¹ in a few modes, which is probably its own error. Calculated directly at q = (0, 1/6, 0), where it gave 39i, the lowest mode is 39 cm⁻¹.", "The mode of 8 cm⁻¹ at q = (0, 0, 1/2) is within the calculation's noise of zero, and so might be imaginary.", "The zone's boundary is listed only where a wave doubles the cell. The softest mode there has 79% of its kinetic energy on Zr and 21% on O, and moves the atoms mostly along b. Zr moves furthest.", "The spectrum has no gap wider than 6 cm⁻¹.", "The displacements are unsettled and may be far off, and the sums at 50 to 200 K are less sure than the rest, since they rest on the longest waves, which the interpolation makes too soft.", "The remaining notes are on the crystal's structure and ground state.", "Learned potentials relaxed some other structures of this formula and put them higher, and DFT didn't calculate them, so one may still be lower.", "At its size, the gap in r²SCAN is typically 20 to 40% too narrow, by our tests, and can be under half the real one."]}, "run_times": {"this_property": ["r²SCAN single point (17 atoms, 256 k-points): 48 s on 4 vCPUs (AMD EPYC).", "r²SCAN single point, 165 runs: from 13 s (17 atoms, 256 k-points) to 3.8 min (102 atoms, 56 k-points) on 16 vCPUs (AMD EPYC), summing to 2.5 h.", "r²SCAN DFPT permittivity and Born charges with their ground state (17 atoms, 140 k-points, further k-points of its own for the field's response): 5 s on one H100 GPU.", "phonopy, phonon spectrum and thermal properties from given force constants (17 atoms): 4 s on 4 vCPUs (AMD EPYC).", "phonopy, phonon density of states from given force constants (17 atoms): 2 s on 4 vCPUs (AMD EPYC).", "phonopy, phonon dispersion from given force constants (17 atoms): 2 s on 4 vCPUs (AMD EPYC).", "Together these used 40 vCPU-hours and 5 s of an H100."]}}